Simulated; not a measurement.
{"formula": "CdNpBr6", "space_group": "C2/m", "property": "effective masses", "method": {"name": "r²SCAN+rVV10 without spin–orbit coupling or phonons, as the bare bands' conductivity masses, averaged over each edge's carriers at 300 K", "program": "The DFT code and BoltzTraP2 26.3.1"}, "notes": ["A carrier's mass is the harmonic mean over directions.", "The distance to the next band is the least at one k-point, among the states within 0.1 eV of the edge.", "The masses are averaged over magnetic domains.", "The moments are held in their order, which a real crystal may have lost at 300 K. Another order, even of nearly the same energy, can halve or double a heavy mass.", "Values are capped at 50 mₑ. A heavier mass is only rough, and the interpolation's noise can make it far too light.", "In reality an actinide's 5f bands are much changed by spin–orbit coupling and by correlation, which are left out, so the figures for any edge that is made of them are only a rough guide.", "The remaining notes are on the crystal's structure and ground state.", "A partly filled 5f shell has several states in r²SCAN, and a calculation can end in one that is up to 0.1 eV per atom above the lowest, with another gap and another ranking of the magnetic orders.", "The ground state's moments on neptunium are the spins alone, without the orbital moments that spin–orbit coupling brings. The real moments on neptunium, and their order, may be quite different, or they may vanish.", "r²SCAN puts the filled 5f levels of neptunium too high and the empty ones too low, so the real gap may be much wider than r²SCAN's, as it was by 1.5 to 2 eV in our tests of three dioxides.", "r²SCAN+rVV10 can choose the wrong magnetic order, or give one to a crystal that really has none."], "caution": "Some of these results are doubtful; see the notes after them.", "structure": {"cell": {"a": 6.828, "b": 11.71, "c": 6.827, "beta": 109.44}, "sites": [["Cd", "2a", 0, 0, 0], ["Np", "2d", 0, 0.5, 0.5], ["Br", "4i", 0.2548, 0, 0.7444], ["Br", "8j", 0.2466, 0.1656, 0.2461]], "relaxed_in": "r²SCAN+rVV10", "starting_structure": "a calculated one from the Alexandria database"}, "values": {"electron_mass_mₑ": 20, "electron_masses_by_direction_mₑ": {"at 8° from c": 9.8, "at 8° from the normal to the bc plane": 31, "along b": "over 50"}, "electron_mass_within_layers_mₑ": 15, "electron_density_of_states_mass_mₑ": 11, "effective_density_of_conduction_states_at_300_K_per_cm3": 9.1e+20, "distance_to_the_next_conduction_band_of_its_spin_eV": 0.0, "hole_mass_mₑ": 9.1, "hole_masses_by_direction_mₑ": {"at 3° from c": 5.1, "along b": 10, "at 3° from the normal to the bc plane": 24}, "hole_mass_within_layers_mₑ": 8.5, "hole_density_of_states_mass_mₑ": 7.3, "effective_density_of_valence_states_at_300_K_per_cm3": 4.9e+20, "distance_to_the_next_valence_band_of_its_spin_eV": 0.01}, "ground_state": {"method": "r²SCAN+rVV10", "program": "dft", "energy_above_hull_meV_per_atom": 20, "magnetic_order": "antiferromagnetic"}, "notes_on_the_results": {"notes": ["Electrons: 9.75 mₑ at 8° from c, 31.0 at 8° from the normal to the bc plane and 66 along b, with a harmonic mean of 20.0. Within the layers the mass runs from 9.75 mₑ at 8° from c to 31.0 at 8° from the normal to the bc plane, with a harmonic mean of 14.8. Their density-of-states mass, with all bands and valleys, is 10.9 mₑ. At the edge's own wavevector, the next band of its spin lies 0.12 eV higher. Among the states within 0.1 eV of the edge, that vertical distance falls to zero.", "The gap of these bands, 1.53 eV, is well under HSE06's, 2.84, so their edges may be other states than the real ones, or have other shapes.", "The magnetic cell is twice as large as the crystal's primitive cell. That folds the bands, so the next band can be the same one, brought from another wavevector."], "on_the_method": {"known_error": "We have no test on magnets or on bands as narrow as its electrons' and holes', whose masses depend strongly on the functional, and whose real carriers often hop as small polarons."}}, "run_times": {"this_property": ["r²SCAN+rVV10 single point with band energies, 4 runs (16 atoms, 90 k-points, spin-polarised): from 3.6 min (bands at 55 k-points) to 5.7 min (bands at 320 k-points) on 16 vCPUs (Intel Xeon), summing to 18 min.", "BoltzTraP2, band interpolation and Boltzmann transport (16 atoms, 20 bands, 312 irreducible k-points): 4 s on 4 vCPUs (AMD EPYC).", "Together these used 4.8 vCPU-hours."]}}